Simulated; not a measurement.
{"formula": "CuCrHfSe4", "space_group": "Imma", "property": "effective masses", "method": {"name": "r²SCAN without spin–orbit coupling or phonons, as the bare bands' conductivity masses, averaged over each edge's carriers at 300 K", "program": "The DFT code and BoltzTraP2 26.3.1", "known_error": "We have no test on magnets, whose masses depend strongly on the functional."}, "notes": ["A carrier's mass is the harmonic mean over directions.", "The distance to the next band is the least at one k-point, among the states within 0.1 eV of the edge.", "The moments are held in their order, which a real crystal may have lost at 300 K. Another order, even of nearly the same energy, can halve or double a heavy mass.", "The remaining notes are on the crystal's structure and ground state.", "The ground state's band edges weren't searched for again with spin–orbit coupling, so its gap with that may be too wide. The ground state's two gaps alone don't show whether spin–orbit coupling has inverted the bands.", "r²SCAN can choose the wrong magnetic order, or give one to a crystal that really has none."], "caution": "Some of these results are doubtful; see the notes after them.", "structure": {"cell": {"a": 7.539, "b": 7.582, "c": 10.635}, "sites": [["Cu", "4e", 0, 0.25, 0.6201], ["Cr", "4a", 0, 0, 0], ["Hf", "4c", 0.25, 0.25, 0.25], ["Se", "8h", 0, 0.0024, 0.2427], ["Se", "8i", 0.2314, 0.25, 0.0003]], "relaxed_in": "r²SCAN", "starting_structure": "a calculated one from the Materials Project"}, "values": {"electron_mass_mₑ": 0.29, "electron_masses_by_direction_mₑ": {"along b": 0.2, "along a": 0.33, "along c": 0.48}, "electron_density_of_states_mass_mₑ": 0.27, "effective_density_of_conduction_states_at_300_K_per_cm3": 3.5e+18, "distance_to_the_next_conduction_band_of_its_spin_eV": 0.14, "hole_mass_mₑ": 0.52, "hole_masses_by_direction_mₑ": {"along a": 0.33, "along c": 0.61, "along b": 0.9}, "hole_density_of_states_mass_mₑ": 0.74, "effective_density_of_valence_states_at_300_K_per_cm3": 1.6e+19, "distance_to_the_next_valence_band_of_its_spin_eV": 0.0}, "ground_state": {"method": "r²SCAN", "program": "dft", "energy_above_hull_meV_per_atom": 5, "magnetic_order": "antiferromagnetic"}, "notes_on_the_results": {"notes": ["The gap of these bands, 0.26 eV, is well under HSE06's, 0.73, but HSE06 can overstate the gaps of such compounds, so either may be the nearer.", "The real crystal may be a metal, without these band edges.", "The magnetic cell is twice as large as the crystal's primitive cell. That folds the bands, so the next band can be the same one, brought from another wavevector.", "The remaining notes are on the crystal's structure and ground state.", "Calculated moments can open a gap as narrow as this crystal's in one that is really a metal, as r²SCAN's do in TaSe₂, though a real gap may also be wider."]}, "run_times": {"this_property": ["r²SCAN single point with band energies, 8 runs (28 atoms, 150 k-points, spin-polarised): from 71 s (bands at 26 k-points) to 4.3 min (bands at 253 k-points) on 16 vCPUs (AMD EPYC), summing to 24 min.", "BoltzTraP2, band interpolation and Boltzmann transport (28 atoms, 14 bands, 572 irreducible k-points): 11 s on 4 vCPUs (AMD EPYC).", "Together these used 6.4 vCPU-hours."]}}